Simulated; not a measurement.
{"formula": "CsPu2Cl11", "space_group": "Ibam", "property": "electric field gradients and quadrupole couplings", "method": {"name": "r²SCAN+U (U = 1 eV on Pu)", "program": "dft", "known_error": "In our tests on 74 crystals, none a known magnet or with a U, 83 quadrupole couplings lay typically 10% from the measured ones, but small ones can be far off, and in four salts with nearly degenerate d orbitals Fe's Mössbauer splittings were mostly 1.6 to 3 times too large."}, "notes": ["The gradients are for atoms at rest. Vzz is the tensor's principal value of largest size. A coupling is the size of eQVzz/h, for the isotope's tabulated quadrupole moment Q (Stone, IAEA, INDC(NDS)-0833, 2021). A site's number counts its element's sites in the structure's order.", "Spin–orbit coupling is left out, which can move the gradients at and beside Pu. In our tests it moved some heavy elements' by next to nothing, and Bi's in Bi₂Se₃ by over half.", "The gradients are those of the magnetic state, whose order, uneven filling of the orbitals or slight distortion can give a site a gradient or an asymmetry that the structure's symmetry forbids. Where it makes a site's atoms differ, the largest is given. An NQR line leaves out the hyperfine field of that order, which would split it.", "The remaining notes are on the crystal's structure and ground state.", "r²SCAN+U can choose the wrong magnetic order, or give one to a crystal that really has none."], "caution": "The crystal's structure or ground state is in some doubt; see the notes after the results.", "structure": {"cell": {"a": 12.14, "b": 12.727, "c": 13.924}, "sites": [["Cs", "4a", 0, 0, 0.25], ["Pu", "8j", 0.1288, 0.3291, 0], ["Cl", "4d", 0.5, 0, 0], ["Cl", "8j", 0.243, 0.1682, 0], ["Cl", "16k", 0.007, 0.2512, 0.1257], ["Cl", "16k", 0.2448, 0.4105, 0.1286]], "relaxed_in": "r²SCAN+U (U = 1 eV on Pu)", "starting_structure": "a calculated one from the Alexandria database"}, "values": {"sites": {"Cs": {"Vzz_1e21_V_per_m2": -3.05, "asymmetry": 0.36, "isotope": "133Cs", "quadrupole_coupling_size_MHz": 0.253, "highest_NQR_line_MHz": 0.054}, "Pu": {"Vzz_1e21_V_per_m2": null}, "Cl1": {"Vzz_1e21_V_per_m2": 13.9, "asymmetry": 0.0, "Vzz_axis": "towards a neighbouring Pu", "isotope": "35Cl", "quadrupole_coupling_size_MHz": 27.5, "highest_NQR_line_MHz": 13.8}, "Cl2": {"Vzz_1e21_V_per_m2": 8.73, "asymmetry": 0.03, "Vzz_axis": "towards a neighbouring Pu", "isotope": "35Cl", "quadrupole_coupling_size_MHz": 17.2, "highest_NQR_line_MHz": 8.62}, "Cl3": {"Vzz_1e21_V_per_m2": 10.6, "asymmetry": 0.11, "Vzz_axis": "towards a neighbouring Pu", "isotope": "35Cl", "quadrupole_coupling_size_MHz": 20.8, "highest_NQR_line_MHz": 10.4}, "Cl4": {"Vzz_1e21_V_per_m2": 10.6, "asymmetry": 0.04, "Vzz_axis": "towards a neighbouring Pu", "isotope": "35Cl", "quadrupole_coupling_size_MHz": 21.0, "highest_NQR_line_MHz": 10.5}}}, "ground_state": {"method": "r²SCAN+U", "program": "dft", "energy_above_hull_meV_per_atom": 115, "magnetic_order": "antiferromagnetic"}, "notes_on_the_results": {"notes": ["In 10²¹ V/m², Vzz comes out as +15.1 (asymmetry 0.01) at Pu. That isn't given as a value, since the f shell may be partly filled, and this calculation can't be relied on for which of its orbitals are filled.", "By Löwdin's projections, Cl1's p orbital along the axis of Vzz holds 1.62 electrons, and the two across it 1.83 each on average; Cl3's p orbital along the axis of Vzz holds 1.62 electrons, and the two across it 1.80 each on average; Cl4's p orbital along the axis of Vzz holds 1.63 electrons, and the two across it 1.81 each on average. These counts move charge from anions to cations, so they compare only between sites with like neighbours, and to about 0.03 electron. In our tests such counts followed large changes of a gradient, but not always those of about 10%.", "The remaining notes are on the crystal's structure and ground state.", "The ground state's moments on plutonium are the spins alone, without the orbital moments that spin–orbit coupling brings. The real moments on plutonium, and their order, may be quite different, or they may vanish.", "The electrons with a U may settle in several states, and this is the lowest that a search found in this cell."]}, "run_times": {"this_property": ["r²SCAN+U single point with electric field gradients (28 atoms, 45 k-points, spin-polarised): 2.6 min on 16 vCPUs (Intel Xeon).", "r²SCAN+U single point (28 atoms, 45 k-points, spin-polarised): 2.9 min on 16 vCPUs (Intel Xeon).", "Together these used 89 vCPU-minutes."]}}